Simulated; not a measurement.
{"film": "amorphous In–Ga oxide (In:Ga = 1:5)", "defect": "one H in an oxygen vacancy", "method": "Plane-wave PAW DFT in VASP 6.6.1, with the potentials In_d, Ga_d_GW, Zn, O and H, at 450 eV, in a periodic amorphous cell of about 72 metal atoms, made self-consistent at the one k-point (¼, ¼, ¼). Each run begins with a rough one in PBEsol, which in a charged cell gives a BRMIX warning, as it starts from neutral atoms. Every run is a single point at a structure that r²SCAN relaxed in our DFT code, in a cell that a learned potential had quenched. A defect's structure is a minimum from a search about one site. It needn't be the lowest there, nor its charge the stable one. The cell has one defect for about 100 O, and a uniform background cancels any charge. Its O are matched to the perfect film's by the least movement, which also names any vacant site, and a distance from the defect is from the nearest of that site and its H. r²SCAN and LAK are meta-GGAs, and HSE06 is a screened hybrid. A shift is a core electron's binding energy, as XPS sees it, less its element's mean in the perfect cell. An initial-state shift has no hole, and is that of the depth of r²SCAN's 1s level, for the metals too. A shift with the hole comes from the cost in total energy of taking an electron from one atom's O 1s, In 3d, Ga 2p or Zn 2p shell and out of the cell, while the valence electrons relax, without spin, and the atoms and the other core electrons are held. That cost less the 1s level's depth is set against its mean over eight O, or two atoms of that metal, drawn at random from the perfect cell, and the difference is added to the initial-state shift. A defect's cell is aligned with the perfect one on the levels of the half of the atoms that lie furthest from the defect. The atoms described are any hydroxyl's O, the nearest metal to any H on metal and, where electrons are trapped, the nearby metal or pair of metals whose spheres gain most s electrons in r²SCAN. Beside an H, those must also match the metals that hold the electrons in our DFT code. If that leaves no O or no metal, the most changed one is added, which is that within 4 Å whose 1s level the defect moves most, up or down. In, Ga and Zn count as bonded to O within 2.65, 2.35 and 2.5 Å, and to H within 2.45, 2.2 and 2.25, and H to O within 1.3.", "film's_making": "The film is modelled by 8 cubic, periodic and stoichiometric cells of 180 atoms, with no surface and no hydrogen of their own. A learned potential cooled each from a melt, at 10 K/ps from 1,900 to 700 K, at no pressure. r²SCAN relaxed the cells to zero pressure, though a cube keeps a shear stress of about 1 GPa, and aged them: it put a vacancy (neutral, and +2) or a proton at each O, or a hydride beside each metal atom, relaxed, undid that and relaxed again, and kept any form that was over 0.04 eV lower with no O–O or metal–metal bond. A wider search can still find lower ones. A sputtered or ALD film isn't made so, and its structure may differ.", "known_errors": "An initial-state shift can have the wrong sign beside a defect: in our first 450 or so defects, r²SCAN's hole added 0.4 to 1.0 eV at a hydroxyl, and took 0.3 to 1.0 eV from a metal with trapped electrons, 0.2 ± 0.1 from a hydride's metal and 0.1 ± 0.2 from an O beside a vacancy. Beside a charged defect that was alone, with no free carriers, the shifts would be roughly 0.2 eV higher for each positive charge and lower for each negative one, which can be 100% of them, and that isn't added. The few drawn atoms leave the zero of the shifts with a hole unsure by about 0.04 eV, or 8% of a shift of 0.5 eV. In five defects' cells, a cutoff of 600 eV or four k-points moved r²SCAN's shifts by at most 0.01 eV, or 2% of their mean size. Between gases, such shifts were within about 5% of those of PySCF with all electrons, though each metal had only two or three gases. No larger cell was tried, and no second code has repeated a film.", "lab_check": "Against hydroxyls' measured O 1s shifts in eight crystalline hydroxides and oxyhydroxides, r²SCAN's were 14% (0.16 eV) off on average, mostly too small, which passes our bar of 25%. LAK's and HSE06's were 12% off. In amorphous InGaZnO₄, ZnGa₂O₄ and ZnAl₂O₄, seven separations of O 1s from a metal's line, less the same in that metal's own oxide, were 92% (0.23 eV) off in r²SCAN, which misses that bar, though the sources themselves scatter by 0.1 to 0.3 eV. The shifts of metal–metal bonds in GaSe and InSe had the right sign and were 33% too small, but are too few for a test. No shift at a vacancy or a hydride was checked.", "series": "XPS shifts: single H atoms in oxygen vacancies in amorphous In–Ga oxide (In:Ga = 1:5)", "cell": {"name": "cell 6, site 127, from a later search", "atoms_with_no_defect": "In12 Ga60 O108", "side_Å": 13.13, "film's_density_g/cm³": 5.5}, "charge": "−1", "hydrogen_is": "H on metal", "metals_about_the_vacant_site_in_the_perfect_film": "InGa2", "atoms_within_4_Å_of_the_defect_or_described_below,_by_their_numbers_in_this_cell,_xyz_in_Å": "the vacant site: -0.31 -1.11 -0.64; H 179: 0.00 0.00 0.00; Ga 63: -0.24 -0.72 -2.03; Ga 13: -0.06 -2.72 -0.75; In 7: -1.44 0.58 0.63; O 73: 1.40 -0.34 2.00; O 143: -0.40 1.17 -2.16; Ga 41: 2.24 -1.04 0.59; O 176: 1.59 -2.77 0.20; O 144: 2.58 0.19 -0.75; O 100: -1.26 -3.48 0.50; O 104: 1.43 -1.14 -2.87; O 103: -0.57 1.81 2.20; O 137: 0.98 2.73 -0.13; O 158: -1.86 -0.82 2.26; O 135: -1.58 -0.83 -3.40; O 114: 0.32 -3.75 -2.24; O 165: -3.35 -0.18 -0.30; Ga 71: 2.61 2.00 -0.12; Ga 25: 0.23 2.87 -1.72; Ga 67: 1.22 1.58 2.73; Ga 42: -1.57 -2.62 2.12; O 148: -2.69 2.33 0.55; O 75: 2.69 2.22 1.73; Ga 68: 1.86 -3.19 -3.17", "about_this_form": ["Its H is bonded as at charge +1, and metals nearby trap the two further electrons. Except in Ga-rich films with no In, such forms nearly always lie over their site's form at +1 in HSE06, even with the Fermi level at the conduction edge."], "atoms": [{"line": "O 1s of atom 148", "is": "the most changed O within 4 Å", "neighbours_(and_how_many_O_each_metal_has)": "Ga at 1.84 Å (4 O), Ga at 1.88 Å (4 O), In at 2.15 Å (4 O)", "from_the_defect_Å": 3.6, "in_the_perfect_film": "Ga at 1.83 Å (4 O), Ga at 1.86 Å (4 O), In at 2.25 Å (6 O)", "moved_from_there_Å": 0.13, "initial-state_shift_in_r²SCAN_eV": 0.17, "of_which_the_change_from_the_perfect_film_eV": 0.45, "shift_with_the_hole_eV": {"r²SCAN": 0.13, "LAK": 0.16, "HSE06": 0.15}}, {"line": "In 3d of atom 7", "is": "the nearest metal to an H on metal", "neighbours": "O at 2.15, 2.18, 2.18 and 2.25 Å; H at 1.68 Å; nearest metal Ga at 2.84 Å", "from_the_defect_Å": 1.68, "in_the_perfect_film": "O at 2.12, 2.14, 2.19, 2.21, 2.22 and 2.25 Å; nearest metal Ga at 2.95 Å", "moved_from_there_Å": 0.33, "initial-state_shift_in_r²SCAN_eV": 0.03, "of_which_the_change_from_the_perfect_film_eV": 0.22, "shift_with_the_hole_eV": {"r²SCAN": -0.26, "LAK": -0.25, "HSE06": -0.28}}, {"line": "Ga 2p of atom 63", "is": "a metal with a share of the trapped electrons", "neighbours": "O at 1.90, 1.91 and 1.92 Å; H at 2.17 Å; nearest metal Ga at 2.38 Å", "from_the_defect_Å": 1.44, "in_the_perfect_film": "O at 1.86, 1.86, 1.90, 1.91 and 2.14 Å; nearest metal Ga at 2.92 Å", "moved_from_there_Å": 0.58, "s_electrons_gained_in_r²SCAN": 0.13, "initial-state_shift_in_r²SCAN_eV": -0.08, "of_which_the_change_from_the_perfect_film_eV": -0.01, "shift_with_the_hole_eV": {"r²SCAN": -0.56, "LAK": -0.59, "HSE06": -0.62}}, {"line": "Ga 2p of atom 13", "is": "a metal with a share of the trapped electrons", "neighbours": "O at 1.86, 1.89 and 1.91 Å; nearest metal Ga at 2.38 Å", "from_the_defect_Å": 1.63, "in_the_perfect_film": "O at 1.82, 1.83, 1.84 and 1.84 Å; nearest metal Ga at 3.05 Å", "moved_from_there_Å": 0.26, "s_electrons_gained_in_r²SCAN": 0.11, "initial-state_shift_in_r²SCAN_eV": -0.17, "of_which_the_change_from_the_perfect_film_eV": -0.05, "shift_with_the_hole_eV": {"r²SCAN": -0.6, "LAK": -0.65, "HSE06": -0.66}}], "other_atoms_within_4_Å": {"columns": "the atom (and its neighbours), its distance from the defect in Å, its initial-state shift in r²SCAN, and the change in that from the perfect film, in eV", "rows": ["O 73 (InGa2) 2.46 -0.59 -0.13", "O 143 (InGa2) 2.49 -0.52 -0.24", "Ga 41 (4 O) 2.54 -0.30 -0.08", "O 176 (Ga3) 2.66 -0.04 -0.08", "O 144 (Ga3) 2.70 0.12 -0.16", "O 100 (Ga3) 2.79 0.63 -0.04", "O 104 (Ga4) 2.83 -0.07 -0.10", "O 103 (InGa2) 2.90 -0.68 -0.23", "O 137 (Ga2) 2.91 -1.67 -0.17", "O 158 (InGa2) 3.04 0.49 0.13", "O 135 (InGa2) 3.04 -0.15 -0.14", "O 114 (Ga3) 3.15 -0.24 -0.22", "O 165 (InGa2) 3.19 0.14 0.17", "Ga 71 (4 O) 3.29 -0.86 -0.14", "Ga 25 (4 O) 3.35 -0.69 0.00", "Ga 67 (5 O) 3.38 -0.76 -0.27", "Ga 42 (4 O) 3.40 0.22 0.07", "O 75 (Ga3) 3.90 -0.79 -0.13", "Ga 68 (5 O) 3.92 -0.11 -0.08"]}, "initial-state_shifts_in_r²SCAN_of_the_cell's_107_O": {"mean_change_from_the_perfect_film_of_the_14_within_4_Å_eV": -0.06, "greatest_eV": {"here": 0.88, "at_the_same_sites_in_the_perfect_film": 0.89}, "number_over_+0.8_eV": {"here": 1, "at_the_same_sites_in_the_perfect_film": 1}}, "rough_addition_to_the_shifts_beside_the_defect_if_it_were_alone,_with_no_background_or_free_carriers,_as_a_point_charge_in_the_film's_calculated_static_permittivity_eV": -0.21, "mean_seconds_for_one_hole_on_16_vCPUs,_with_the_last_two_starting_from_r²SCAN's_orbitals": {"the start in PBEsol": 271, "r²SCAN": 377, "LAK": 488, "HSE06": 2894}, "run_times": ["r²SCAN ground state, with core levels and field gradients, in VASP, 2 runs (180 atoms): 606 to 748 s each on 16 vCPUs (Intel Xeon).", "single points with a core hole in r²SCAN, then LAK, then HSE06, in VASP, 4 runs (180 atoms): 3,344 to 4,937 s each on 16 vCPUs (AMD EPYC, Intel Xeon).", "LAK ground state, with core levels and field gradients, in VASP (180 atoms): 592 s on 16 vCPUs (Intel Xeon).", "HSE06 ground state, with core levels and field gradients, in VASP (180 atoms): 6,296 s on 16 vCPUs (AMD EPYC)."]}